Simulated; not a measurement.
{"formula": "Yb3B5O12", "space_group": "Pmna", "property": "electric field gradients and quadrupole couplings", "method": {"name": "r²SCAN", "program": "dft", "known_error": "In our tests on 74 crystals, none a known magnet or with a U, 83 quadrupole couplings lay typically 10% from the measured ones, but small ones can be far off, and in four salts with nearly degenerate d orbitals Fe's Mössbauer splittings were mostly 1.6 to 3 times too large."}, "notes": ["The gradients are for atoms at rest. Vzz is the tensor's principal value of largest size. A coupling is the size of eQVzz/h, for the isotope's tabulated quadrupole moment Q (Stone, IAEA, INDC(NDS)-0833, 2021). A site's number counts its element's sites in the structure's order.", "Spin–orbit coupling is left out, which can move the gradients at and beside Yb. In our tests it moved some heavy elements' by next to nothing, and Bi's in Bi₂Se₃ by over half.", "The gradients are those of the magnetic state, whose order, uneven filling of the orbitals or slight distortion can give a site a gradient or an asymmetry that the structure's symmetry forbids. Where it makes a site's atoms differ, the largest is given. An NQR line leaves out the hyperfine field of that order, which would split it.", "The remaining notes are on the crystal's structure and ground state.", "The measured crystal that matches it was made under high pressure, and may be only metastable at normal pressure.", "r²SCAN binds trivalent Yb too weakly, by about 0.6 eV for each Yb atom beyond its usual error, and divalent YbCl₂ by 0.4, in our tests against measurement. It also puts Yb's filled 4f levels too high, which narrows the gap of a compound of divalent Yb or closes it.", "Beside the open 4f shell of trivalent Ce, Eu or Yb, the gap in r²SCAN usually opens at the 4f levels, and was 4 to 8 times too narrow in our tests on five oxides.", "With spin–orbit coupling a gap in r²SCAN is usually too narrow, so it needn't be nearer the real one than the gap without.", "r²SCAN can choose the wrong magnetic order, or give one to a crystal that really has none."], "caution": "Some of these results are doubtful; see the notes after them.", "structure": {"cell": {"a": 12.74, "b": 4.601, "c": 12.449}, "sites": [["Yb", "4e", 0.1321, 0, 0], ["Yb", "8i", 0.1358, 0.0017, 0.308], ["B", "4f", 0.3379, 0.5, 0], ["B", "4h", 0, 0.4562, 0.3739], ["B", "4h", 0, 0.4619, 0.1504], ["B", "8i", 0.2019, 0.4696, 0.8487], ["O", "4g", 0.25, 0.6555, 0.25], ["O", "4h", 0, 0.2398, 0.0718], ["O", "4h", 0, 0.2415, 0.6392], ["O", "4h", 0, 0.3051, 0.2626], ["O", "8i", 0.0957, 0.3351, 0.4265], ["O", "8i", 0.0948, 0.3437, 0.8546], ["O", "8i", 0.2047, 0.2209, 0.1512], ["O", "8i", 0.2335, 0.3112, 0.5647]], "relaxed_in": "r²SCAN", "starting_structure": "a calculated one from the Materials Project"}, "values": {"sites": {"Yb1": {"Vzz_1e21_V_per_m2": null}, "Yb2": {"Vzz_1e21_V_per_m2": null}, "B1": {"Vzz_1e21_V_per_m2": 0.4, "asymmetry": 0.1, "Vzz_axis": "at 67° to its shortest bond (to O)", "isotope": "11B", "quadrupole_coupling_size_MHz": 0.39, "highest_NQR_line_MHz": 0.195}, "B2": {"Vzz_1e21_V_per_m2": -0.74, "asymmetry": 0.53, "Vzz_axis": "towards a neighbouring O", "isotope": "11B", "quadrupole_coupling_size_MHz": 0.728, "highest_NQR_line_MHz": 0.38}, "B3": {"Vzz_1e21_V_per_m2": -0.9, "asymmetry": 0.76, "Vzz_axis": "towards a neighbouring O", "isotope": "11B", "quadrupole_coupling_size_MHz": 0.886, "highest_NQR_line_MHz": 0.484}, "B4": {"Vzz_1e21_V_per_m2": -0.6, "asymmetry": 0.89, "Vzz_axis": "at 13° to its shortest bond (to O)", "isotope": "11B", "quadrupole_coupling_size_MHz": 0.592, "highest_NQR_line_MHz": 0.333}, "O1": {"Vzz_1e21_V_per_m2": 7.76, "asymmetry": 0.71, "isotope": "17O", "quadrupole_coupling_size_MHz": 4.8, "highest_NQR_line_MHz": 1.33}, "O2": {"Vzz_1e21_V_per_m2": 7.17, "asymmetry": 0.4, "isotope": "17O", "quadrupole_coupling_size_MHz": 4.44, "highest_NQR_line_MHz": 1.29}, "O3": {"Vzz_1e21_V_per_m2": 6.34, "asymmetry": 0.17, "isotope": "17O", "quadrupole_coupling_size_MHz": 3.92, "highest_NQR_line_MHz": 1.17}, "O4": {"Vzz_1e21_V_per_m2": 7.57, "asymmetry": 0.44, "isotope": "17O", "quadrupole_coupling_size_MHz": 4.69, "highest_NQR_line_MHz": 1.36}, "O5": {"Vzz_1e21_V_per_m2": 9.38, "asymmetry": 0.8, "isotope": "17O", "quadrupole_coupling_size_MHz": 5.81, "highest_NQR_line_MHz": 1.59}, "O6": {"Vzz_1e21_V_per_m2": 8.22, "asymmetry": 0.7, "isotope": "17O", "quadrupole_coupling_size_MHz": 5.09, "highest_NQR_line_MHz": 1.41}, "O7": {"Vzz_1e21_V_per_m2": 6.74, "asymmetry": 0.15, "isotope": "17O", "quadrupole_coupling_size_MHz": 4.17, "highest_NQR_line_MHz": 1.25}, "O8": {"Vzz_1e21_V_per_m2": 7.49, "asymmetry": 0.94, "isotope": "17O", "quadrupole_coupling_size_MHz": 4.64, "highest_NQR_line_MHz": 1.24}}}, "ground_state": {"method": "r²SCAN", "program": "dft", "energy_above_hull_meV_per_atom": 0, "magnetic_order": "ferromagnetic", "kind_of_order_is_decided_in_this_method": false}, "notes_on_the_results": {"notes": ["In 10²¹ V/m², Vzz comes out as +12.3 (asymmetry 0.52) at Yb1 and +17.8 (asymmetry 1.00) at Yb2. That isn't given as a value, since the f shell may be partly filled, and this calculation can't be relied on for which of its orbitals are filled.", "By Löwdin's projections, B2's p orbital along the axis of Vzz holds 0.61 electrons, and the two across it 0.58 each on average; B3's p orbital along the axis of Vzz holds 0.60 electrons, and the two across it 0.57 each on average; B4's p orbital along the axis of Vzz holds 0.61 electrons, and the two across it 0.58 each on average. These counts move charge from anions to cations, so they compare only between sites with like neighbours, and to about 0.03 electron. In our tests an imbalance of under 0.2 electron followed the gradient poorly.", "Where the asymmetry is near 1, Vzz's sign and axis say little.", "The remaining notes are on the crystal's structure and ground state.", "The magnetic order is undecided, since the lowest states are too close to rank with confidence.", "The ground state's band edges weren't searched for again with spin–orbit coupling, so its gap with that may be too wide."]}, "run_times": {"this_property": ["r²SCAN single point with electric field gradients (80 atoms, 72 k-points, spin-polarised): 15 min on 16 vCPUs (Intel Xeon).", "r²SCAN single point (80 atoms, 72 k-points, spin-polarised): 12 min on 16 vCPUs (Intel Xeon).", "Together these used 7.1 vCPU-hours."]}}